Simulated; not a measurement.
{"material": "amorphous Si₆₁N₃₉ at 2.618 g/cm³", "family": "covalent amorphous films", "design": {"base": "Si", "second": "N", "second_percent": 39, "third": null, "third_percent": 0, "fourth": null, "fourth_percent": 0, "packing": 96}, "nominal_atomic_percent": {"N": 39.0, "Si": 61.0}, "method": "One cell of this glass, which learned potentials quenched from the melt and DFT then relaxed. One cell's values scatter about the glass's. Springs hindered gas molecules from forming while it was hot, and where there is Si they also hinder any O from bonding to C or H. The density is an input. So fast a quench leaves far more dangling bonds than a real film has, and the composition may really crystallise or unmix. VASP then calculated the cells in r²SCAN+rVV10 at one k-point, without spin. A cell counts as relaxed if no force is over 0.15 eV/Å. A learned potential proposes how the ions follow a strain or a field, and directions in which it slides are pinned. That can leave one cell's modulus a fifth too high. The moduli are Voigt's averages, an upper bound. Neighbours are counted within 0.4 Å of the sum of their covalent radii but not across four-membered rings, and their means are over the atoms other than hydrogen. The mean bond length averages each kind of bond's median, and leaves out bonds to hydrogen. The formation energy is from the elements' crystals and molecules, whose runs had their own cutoff and k-meshes, with no correction. The electrons' responses are plain r²SCAN's. The spectrum is of independent electrons on a finer mesh, with the empty bands raised by HSE06's shift. The index is at 633 nm, from ε∞ in a finite field, with that spectrum's dispersion. A defect's absorption can pull a cell's index below √ε∞.", "check_against_measurements": {"summary": "Against measurements on deposited films, at their measured densities, this method's mean error, and its root-mean-square error in a change, were: Young's modulus 15% high and 31% (9 cases, and 4 with no value); index 31% high and 76% (10 cases, and 7 with no value); dielectric constant κ 4% low and 23% (13 cases, and 1 with no value). Over amorphous materials of all sorts, they were 1% high and 2% for 50 bond lengths, and 1% high and 13% for 53 coordination numbers. The index did no better than predicting no change. No formation energy or thermal conductivity was compared.", "properties": {"Young's modulus": {"bar": "missed, with an error in a change of 31%, against a bar of 22% and 143% for predicting no change", "least_change_taken_as_resolved": "37%"}, "dielectric constant κ": {"bar": "missed, with an error in a change of 23%, against a bar of 15% and 40% for predicting no change", "least_change_taken_as_resolved": "27%"}, "mean bond length": {"bar": "missed, with an error in a change of 2.7% among films, against a bar of 2% and 22% for predicting no change", "least_change_taken_as_resolved": "4%"}, "mean coordination number": {"bar": "missed, with an error in a change of 13% (15% among films), against a bar of 10% and 69% for predicting no change", "least_change_taken_as_resolved": "17%"}}, "failed": {"refractive index": "an error in a change of 76%, against a bar of 3.5% and 18% for predicting no change"}}, "atoms_in_the_cell": {"N": 38, "Si": 60}, "density_g_per_cm3": 2.618, "youngs_modulus_gpa": 178.05, "mean_coordination": 3.612, "mean_bond_length_angstrom": 1.983, "formation_energy_ev_per_atom": -0.61, "pressure_gpa": -3.95, "bulk_modulus_gpa": 109.685, "shear_modulus_gpa": 72.41, "failures": [], "structure_from_the_learned_potential": {"cubic_cell_side_angstrom": 11.204, "positions_angstrom": {"N": [[2.331, 4.299, 0.17], [4.306, 10.136, 6.911], [3.397, 5.659, 8.968], [0.705, 5.933, 8.576], [6.261, 5.427, 9.008], [4.581, 3.306, 9.697], [6.196, 1.658, 0.174], [2.006, 7.536, 10.452], [7.631, 7.035, 10.823], [6.47, 6.301, 2.038], [5.147, 0.523, 9.037], [9.078, 5.557, 8.942], [3.336, 1.289, 11.032], [0.482, 1.316, 10.861], [6.582, 6.351, 5.048], [3.268, 8.812, 1.294], [10.498, 7.09, 10.717], [6.156, 8.86, 1.239], [5.307, 7.499, 7.662], [10.345, 0.112, 2.022], [2.3, 11.147, 8.781], [4.717, 10.966, 1.917], [7.545, 4.354, 0.062], [1.91, 0.128, 1.83], [7.516, 11.176, 2.005], [8.484, 2.065, 3.258], [4.835, 7.143, 10.745], [1.974, 2.819, 8.966], [0.517, 9.141, 0.969], [7.44, 8.653, 3.624], [9.221, 6.078, 1.643], [0.565, 2.655, 1.979], [8.965, 8.925, 1.19], [9.002, 1.953, 0.384], [4.784, 8.117, 3.504], [2.522, 8.254, 7.892], [10.81, 4.12, 10.736], [0.219, 9.138, 9.148]], "Si": [[8.931, 11.024, 8.086], [2.979, 4.255, 3.493], [1.643, 9.021, 4.218], [0.506, 8.31, 10.668], [3.746, 1.905, 6.239], [3.016, 5.536, 5.488], [1.959, 1.293, 9.922], [8.646, 3.367, 6.322], [2.128, 6.844, 8.888], [0.628, 10.513, 5.864], [0.911, 2.904, 7.508], [3.294, 7.406, 0.33], [10.334, 2.415, 10.49], [7.502, 9.222, 5.293], [8.051, 1.525, 4.9], [5.764, 10.666, 6.04], [1.878, 9.603, 1.932], [5.553, 1.375, 4.805], [6.75, 4.573, 5.209], [9.944, 2.064, 8.218], [10.369, 9.522, 1.996], [7.657, 5.518, 9.971], [9.103, 7.342, 0.493], [4.692, 4.069, 6.317], [1.482, 1.587, 5.561], [10.63, 5.6, 9.751], [1.478, 9.729, 8.093], [4.847, 1.697, 10.291], [10.258, 4.448, 4.334], [0.71, 4.087, 0.895], [10.762, 5.788, 2.422], [8.887, 1.043, 1.905], [3.823, 0.247, 7.933], [7.552, 9.445, 2.052], [5.655, 3.9, 8.447], [4.0, 8.449, 6.956], [3.572, 7.788, 4.776], [6.046, 0.876, 1.744], [4.529, 2.398, 2.943], [0.515, 1.013, 1.392], [3.411, 0.867, 1.536], [7.523, 2.555, 8.418], [10.958, 7.806, 3.733], [8.188, 3.768, 3.436], [9.268, 10.738, 5.772], [10.346, 6.373, 5.689], [8.914, 6.764, 7.592], [6.222, 7.298, 0.574], [0.923, 3.059, 3.7], [3.008, 4.06, 9.753], [2.751, 5.413, 1.473], [6.795, 7.31, 6.584], [4.959, 6.509, 9.091], [6.61, 0.483, 8.02], [7.765, 5.126, 1.65], [6.344, 7.259, 3.546], [4.715, 9.237, 2.098], [7.553, 2.64, 10.879], [0.852, 5.258, 6.893], [9.889, 8.932, 8.297]]}}, "structure_relaxed_by_dft": {"cubic_cell_side_angstrom": 11.204, "positions_angstrom": {"N": [[2.331, 4.295, 0.171], [4.349, 10.132, 6.947], [3.402, 5.655, 8.97], [0.705, 5.936, 8.564], [6.253, 5.432, 9.035], [4.588, 3.301, 9.679], [6.207, 1.677, 0.185], [2.002, 7.529, 10.459], [7.628, 7.042, 10.814], [6.464, 6.31, 2.025], [5.186, 0.551, 9.032], [9.076, 5.543, 8.937], [3.352, 1.31, 11.045], [0.501, 1.313, 10.886], [6.544, 6.353, 5.03], [3.273, 8.823, 1.291], [10.51, 7.078, 10.718], [6.151, 8.866, 1.23], [5.32, 7.489, 7.643], [10.34, 0.101, 2.029], [2.345, 11.149, 8.819], [4.722, 10.976, 1.917], [7.551, 4.361, 0.072], [1.918, 0.12, 1.84], [7.515, 11.166, 1.991], [8.393, 2.061, 3.228], [4.829, 7.159, 10.74], [1.95, 2.818, 8.972], [0.522, 9.139, 0.975], [7.429, 8.659, 3.613], [9.207, 6.092, 1.631], [0.575, 2.645, 1.993], [8.96, 8.928, 1.182], [9.008, 1.954, 0.402], [4.772, 8.132, 3.498], [2.563, 8.246, 7.896], [10.811, 4.108, 10.739], [0.258, 9.139, 9.146]], "Si": [[8.928, 10.933, 8.101], [2.98, 4.234, 3.513], [1.61, 9.011, 4.248], [0.5, 8.319, 10.652], [3.698, 1.924, 6.291], [3.001, 5.55, 5.495], [1.973, 1.289, 9.938], [8.673, 3.52, 6.153], [2.136, 6.851, 8.886], [0.545, 10.384, 5.979], [0.86, 2.887, 7.508], [3.289, 7.398, 0.34], [10.342, 2.384, 10.5], [7.527, 9.214, 5.297], [7.961, 1.55, 4.908], [5.793, 10.663, 6.043], [1.883, 9.596, 1.953], [5.455, 1.367, 4.855], [6.669, 4.566, 5.175], [9.904, 1.982, 8.266], [10.369, 9.518, 1.981], [7.66, 5.522, 9.968], [9.102, 7.354, 0.467], [4.652, 4.07, 6.351], [1.455, 1.521, 5.585], [10.631, 5.594, 9.746], [1.53, 9.732, 8.113], [4.864, 1.702, 10.296], [10.267, 4.443, 4.306], [0.713, 4.075, 0.9], [10.759, 5.78, 2.376], [8.878, 1.038, 1.906], [3.852, 0.26, 7.947], [7.544, 9.445, 2.043], [5.676, 3.915, 8.449], [4.021, 8.45, 6.951], [3.565, 7.812, 4.774], [6.054, 0.89, 1.747], [4.519, 2.378, 2.959], [0.52, 1.001, 1.407], [3.412, 0.884, 1.548], [7.558, 2.558, 8.459], [10.952, 7.78, 3.724], [8.159, 3.759, 3.442], [9.216, 10.824, 5.752], [10.301, 6.36, 5.652], [8.925, 6.789, 7.605], [6.221, 7.308, 0.561], [0.926, 3.045, 3.724], [3.012, 4.053, 9.744], [2.772, 5.401, 1.474], [6.81, 7.295, 6.576], [4.961, 6.521, 9.086], [6.666, 0.48, 8.031], [7.753, 5.136, 1.652], [6.323, 7.267, 3.536], [4.718, 9.253, 2.094], [7.563, 2.647, 10.896], [0.82, 5.253, 6.882], [10.117, 8.925, 7.975]]}}, "run_times": ["melt and quenches on learned NEPs in LAMMPS, and an anneal on PET-MAD-S 1.6, 6 runs (98 to 102 atoms): 2,502 to 2,880 s each on 4 vCPUs (Intel Xeon).", "r²SCAN+rVV10 relaxation in VASP, 6 runs (98 to 102 atoms): 345 to 908 s each on 16 vCPUs (AMD EPYC, Intel Xeon).", "r²SCAN response to a field in VASP, 4 runs (98 to 102 atoms): 1,590 to 2,392 s each on 16 vCPUs (AMD EPYC).", "r²SCAN+rVV10 force constants in VASP, 4 runs (98 to 102 atoms): 433 to 592 s each on 16 vCPUs (AMD EPYC, Intel Xeon).", "r²SCAN+rVV10 elastic constants in VASP, 6 runs (98 to 102 atoms): 695 to 1,142 s each on 16 vCPUs (AMD EPYC).", "HSE06 levels in VASP, 4 runs (98 to 102 atoms): 93 to 128 s each on 16 vCPUs (AMD EPYC).", "r²SCAN optical spectrum in VASP, 4 runs (98 to 102 atoms): 285 to 716 s each on 16 vCPUs (AMD EPYC, Intel Xeon)."]}